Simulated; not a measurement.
{"material": "Os(0001) on RuO₂(101) (rutile structure)", "family": "metal films on metallic oxides", "design": {"metal": "Os(0001)", "substrate": "RuO2(101)"}, "interface": "Os(0001) on RuO₂(101) (rutile structure)", "metal_structure": "hcp", "model": "A clean film on a clean face, at 0 K. It is strained to a common cell with at least six of its atoms to a layer, and never to a smaller one or a multiple of that, even where the two lattices match, so it usually meets the face at many different sites. The work of adhesion is the work to part them, or twice the metal's surface energy if that is less. The contact angle follows from it by the Young–Dupré equation.", "method": "r²SCAN+rVV10 with PAW at 450 eV, in the DFT code. The learned potential PET-MAD searched for the face's reconstruction and the film's placing, and DFT relaxed the lowest that it found, with the ceramic's lower half held and the film's outer layers rigid. There is no dipole correction. Each material's crystal and surface energy, and an insulator's band edges, were calculated once beforehand, and aren't among this design's timed runs.", "check_against_measurements": {"summary": "No measurement of wetting was found for these crystals, so the values are unchecked. On insulating oxides and halides, the same method's changes were 0.73 J/m² off, against 0.84 for predicting none.", "properties": {}}, "known_limit": "There is no Hubbard U, and no spin unless the metal is a magnet, so the oxide's metal ions at the cut face may be poorly described.", "work_of_adhesion_J_per_m2": 2.97, "work_to_part_J_per_m2": 2.97, "work_to_part_before_sides_relax_J_per_m2": 3.95, "work_to_part_by_PET_MAD_J_per_m2": 2.33, "given_back_as_sides_relax_J_per_m2": {"film": 0.14, "ceramic": 0.84}, "contact_angle_degrees": 101, "metal_surface_energy_J_per_m2": 3.64, "ceramic_surface_energy_mean_of_both_faces_J_per_m2": 1.82, "first_layer_above_highest_ceramic_atom_angstrom": 1.68, "first_layer_to_nearest_ceramic_atom": {"Os–O": {"least_angstrom": 1.94, "mean_angstrom": 2.26, "film_atoms": 15, "film_atoms_near_the_least": 11, "near_means_within_angstrom": 0.35}, "Os–Ru": {"least_angstrom": 2.58, "mean_angstrom": 2.85, "film_atoms": 15, "film_atoms_near_the_least": 11, "near_means_within_angstrom": 0.35}}, "in_the_top_angstrom_of_a_cell_of_the_bare_face": "2 O and 2 Ru", "area_angstrom2": 97.2, "film_principal_strains": [0.0313, -0.0268], "angle_as_laid_between_film_shortest_in_plane_bond_and_face_shortest_repeat_degrees": 7.7, "k_mesh": [4, 2, 1], "crystals": ["RuO₂ is indexed in P42/mnm, with a = 4.467 Å, c = 3.104 Å, as DFT relaxed it. It started from the Crystallography Open Database's entry 9007541, which PET-MAD relaxed first."], "structure_relaxed_by_PET_MAD": {"cell_angstrom": [[-5.439, 4.467, 0.0], [-10.879, -8.934, 0.0], [0.0, 0.0, 28.316]], "elements": ["O", "O", "O", "O", "O", "O", "O", "O", "Ru", "Ru", "Ru", "Ru", "Ru", "Ru", "Ru", "Ru", "O", "O", "O", "O", "O", "O", "O", "O", "O", "O", "O", "O", "O", "O", "O", "O", "Ru", "Ru", "Ru", "Ru", "Ru", "Ru", "Ru", "Ru", "O", "O", "O", "O", "O", "O", "O", "O", "O", "O", "O", "O", "O", "O", "O", "O", "Ru", "Ru", "Ru", "Ru", "Ru", "Ru", "Ru", "Ru", "O", "O", "O", "O", "O", "O", "O", "O", "O", "O", "O", "O", "O", "O", "O", "O", "Ru", "Ru", "Ru", "Ru", "Ru", "Ru", "Ru", "Ru", "O", "O", "O", "O", "O", "O", "O", "O", "Os", "Os", "Os", "Os", "Os", "Os", "Os", "Os", "Os", "Os", "Os", "Os", "Os", "Os", "Os", "Os", "Os", "Os", "Os", "Os", "Os", "Os", "Os", "Os", "Os", "Os", "Os", "Os", "Os", "Os", "Os", "Os", "Os", "Os", "Os", "Os", "Os", "Os", "Os", "Os", "Os", "Os", "Os", "Os", "Os", "Os", "Os", "Os", "Os", "Os", "Os", "Os", "Os", "Os", "Os", "Os", "Os", "Os", "Os", "Os"], "positions_angstrom": [[-10.154, -1.296, 5.501], [-10.154, -5.763, 5.501], [-4.715, 3.171, 5.501], [-4.715, -1.296, 5.501], [-7.435, -0.942, 5.5], [-7.435, -5.409, 5.5], [-12.875, -5.409, 5.5], [-1.996, -0.942, 5.5], [-8.929, -4.586, 6.234], [-14.368, -4.586, 6.234], [-3.49, -0.119, 6.234], [-8.929, -0.119, 6.234], [-6.209, -2.117, 6.234], [-11.649, -2.117, 6.234], [-11.649, -6.584, 6.234], [-6.209, 2.35, 6.234], [-7.848, -3.133, 6.985], [-13.288, -3.133, 6.985], [-2.409, 1.334, 6.985], [-7.848, 1.334, 6.985], [-10.568, -3.57, 6.985], [-10.568, -8.037, 6.985], [-5.129, 0.897, 6.985], [-5.129, -3.57, 6.985], [-6.439, -1.361, 7.987], [-11.878, -1.361, 7.987], [-11.878, -5.828, 7.987], [-6.439, 3.106, 7.987], [-9.158, -0.874, 7.987], [-9.158, -5.341, 7.987], [-14.598, -5.341, 7.987], [-3.719, -0.874, 7.987], [-10.75, -4.45, 8.744], [-16.19, -4.45, 8.744], [-5.311, 0.017, 8.744], [-10.75, 0.017, 8.744], [-8.031, -2.252, 8.743], [-13.47, -2.252, 8.743], [-13.47, -6.719, 8.743], [-8.031, 2.215, 8.743], [-9.632, -3.103, 9.532], [-9.632, -7.57, 9.532], [-4.193, 1.364, 9.532], [-4.193, -3.103, 9.532], [-6.912, -3.598, 9.532], [-12.352, -3.598, 9.532], [-1.473, 0.869, 9.532], [-6.912, 0.869, 9.532], [-8.188, -1.394, 10.528], [-8.196, -5.847, 10.539], [-13.636, -5.846, 10.515], [-2.756, -1.394, 10.531], [-5.456, -0.866, 10.524], [-10.916, -0.837, 10.538], [-10.923, -5.322, 10.523], [-5.485, 3.627, 10.517], [-7.091, -4.439, 11.335], [-12.535, -4.448, 11.304], [-1.662, 0.012, 11.306], [-7.049, -0.018, 11.303], [-9.809, -2.241, 11.32], [-9.81, -6.71, 11.315], [-4.366, 2.246, 11.29], [-4.352, -2.269, 11.327], [-5.95, -3.095, 12.114], [-11.432, -3.063, 12.011], [-11.435, -7.529, 12.083], [-5.985, 1.427, 12.043], [-8.697, -3.608, 12.067], [-14.162, -3.643, 12.07], [-3.269, 0.847, 12.062], [-8.679, 0.786, 12.066], [-9.927, -1.462, 13.176], [-10.002, -5.89, 13.1], [-4.524, 3.117, 13.038], [-4.48, -1.428, 13.1], [-7.129, -0.902, 13.083], [-7.261, -5.246, 13.16], [-12.728, -5.274, 13.086], [-1.822, -0.788, 13.092], [-8.95, -4.542, 13.894], [-14.34, -4.498, 13.925], [-3.456, -0.03, 13.863], [-8.712, -0.119, 13.865], [-6.036, -2.22, 13.989], [-11.628, -2.165, 13.89], [-11.671, -6.637, 13.85], [-6.12, 2.344, 13.836], [-7.797, -3.059, 14.678], [-13.331, -2.96, 14.484], [-2.386, 1.475, 14.66], [-7.666, 1.431, 14.467], [-10.706, -3.799, 14.496], [-10.611, -8.156, 14.654], [-4.976, 0.958, 14.51], [-4.855, -3.733, 14.552], [-12.431, 3.797, 16.373], [-9.583, 0.259, 16.344], [-14.52, 2.092, 16.384], [-12.109, 1.146, 16.386], [-11.641, -1.556, 16.378], [-16.64, 0.244, 16.372], [-14.16, -0.666, 16.382], [-13.723, -3.288, 16.368], [-18.889, -1.58, 16.229], [-16.262, -2.443, 16.331], [-16.09, -5.116, 16.206], [-21.157, -3.323, 16.436], [-18.648, -4.248, 16.333], [-18.258, -6.878, 16.304], [-9.928, 2.984, 16.359], [-7.953, 0.58, 18.48], [-10.478, 1.474, 18.51], [-10.104, -1.203, 18.483], [-13.007, 2.364, 18.478], [-12.635, -0.33, 18.52], [-12.26, -3.02, 18.474], [-15.169, 0.565, 18.476], [-14.803, -2.124, 18.484], [-14.466, -4.82, 18.431], [-17.367, -1.242, 18.439], [-16.994, -3.92, 18.442], [-16.652, -6.555, 18.468], [-19.526, -2.998, 18.457], [-19.185, -5.693, 18.482], [-10.851, 4.138, 18.492], [-12.399, 3.832, 20.66], [-9.498, 0.258, 20.66], [-14.574, 2.045, 20.66], [-12.036, 1.152, 20.66], [-11.674, -1.529, 20.66], [-16.75, 0.258, 20.66], [-14.212, -0.635, 20.66], [-13.849, -3.316, 20.66], [-18.926, -1.529, 20.66], [-16.388, -2.422, 20.66], [-16.025, -5.102, 20.66], [-21.102, -3.316, 20.66], [-18.563, -4.209, 20.66], [-18.201, -6.889, 20.66], [-9.86, 2.938, 20.66], [-7.926, 0.556, 22.816], [-10.465, 1.449, 22.816], [-10.102, -1.231, 22.816], [-13.003, 2.343, 22.816], [-12.64, -0.338, 22.816], [-12.278, -3.018, 22.816], [-15.179, 0.556, 22.816], [-14.816, -2.124, 22.816], [-14.454, -4.804, 22.816], [-17.355, -1.231, 22.816], [-16.992, -3.911, 22.816], [-16.629, -6.591, 22.816], [-19.53, -3.018, 22.816], [-19.168, -5.698, 22.816], [-10.827, 4.13, 22.816]]}, "structure_relaxed_by_DFT": {"cell_angstrom": [[-5.439, 4.467, 0.0], [-10.879, -8.934, 0.0], [0.0, 0.0, 28.316]], "elements": ["O", "O", "O", "O", "O", "O", "O", "O", "Ru", "Ru", "Ru", "Ru", "Ru", "Ru", "Ru", "Ru", "O", "O", "O", "O", "O", "O", "O", "O", "O", "O", "O", "O", "O", "O", "O", "O", "Ru", "Ru", "Ru", "Ru", "Ru", "Ru", "Ru", "Ru", "O", "O", "O", "O", "O", "O", "O", "O", "O", "O", "O", "O", "O", "O", "O", "O", "Ru", "Ru", "Ru", "Ru", "Ru", "Ru", "Ru", "Ru", "O", "O", "O", "O", "O", "O", "O", "O", "O", "O", "O", "O", "O", "O", "O", "O", "Ru", "Ru", "Ru", "Ru", "Ru", "Ru", "Ru", "Ru", "O", "O", "O", "O", "O", "O", "O", "O", "Os", "Os", "Os", "Os", "Os", "Os", "Os", "Os", "Os", "Os", "Os", "Os", "Os", "Os", "Os", "Os", "Os", "Os", "Os", "Os", "Os", "Os", "Os", "Os", "Os", "Os", "Os", "Os", "Os", "Os", "Os", "Os", "Os", "Os", "Os", "Os", "Os", "Os", "Os", "Os", "Os", "Os", "Os", "Os", "Os", "Os", "Os", "Os", "Os", "Os", "Os", "Os", "Os", "Os", "Os", "Os", "Os", "Os", "Os", "Os"], "positions_angstrom": [[-10.154, -1.296, 5.501], [-10.154, -5.763, 5.501], [-4.715, 3.171, 5.501], [-4.715, -1.296, 5.501], [-7.435, -0.942, 5.5], [-7.435, -5.409, 5.5], [-12.875, -5.409, 5.5], [-1.996, -0.942, 5.5], [-8.929, -4.586, 6.234], [-14.368, -4.586, 6.234], [-3.49, -0.119, 6.234], [-8.929, -0.119, 6.234], [-6.209, -2.117, 6.234], [-11.649, -2.117, 6.234], [-11.649, -6.584, 6.234], [-6.209, 2.35, 6.234], [-7.848, -3.133, 6.985], [-13.288, -3.133, 6.985], [-2.409, 1.334, 6.985], [-7.848, 1.334, 6.985], [-10.568, -3.57, 6.985], [-10.568, -8.037, 6.985], [-5.129, 0.897, 6.985], [-5.129, -3.57, 6.985], [-6.439, -1.361, 7.987], [-11.878, -1.361, 7.987], [-11.878, -5.828, 7.987], [-6.439, 3.106, 7.987], [-9.158, -0.874, 7.987], [-9.158, -5.341, 7.987], [-14.598, -5.341, 7.987], [-3.719, -0.874, 7.987], [-10.75, -4.45, 8.744], [-16.19, -4.45, 8.744], [-5.311, 0.017, 8.744], [-10.75, 0.017, 8.744], [-8.031, -2.252, 8.743], [-13.47, -2.252, 8.743], [-13.47, -6.719, 8.743], [-8.031, 2.215, 8.743], [-9.632, -3.103, 9.532], [-9.632, -7.57, 9.532], [-4.193, 1.364, 9.532], [-4.193, -3.103, 9.532], [-6.912, -3.598, 9.532], [-12.352, -3.598, 9.532], [-1.473, 0.869, 9.532], [-6.912, 0.869, 9.532], [-8.181, -1.378, 10.525], [-8.193, -5.836, 10.538], [-13.63, -5.837, 10.514], [-2.75, -1.385, 10.532], [-5.447, -0.876, 10.53], [-10.912, -0.846, 10.533], [-10.922, -5.329, 10.526], [-5.479, 3.622, 10.519], [-7.088, -4.436, 11.325], [-12.536, -4.454, 11.309], [-1.659, 0.008, 11.305], [-7.043, -0.022, 11.299], [-9.808, -2.23, 11.315], [-9.81, -6.712, 11.308], [-4.363, 2.254, 11.281], [-4.344, -2.267, 11.317], [-5.945, -3.103, 12.108], [-11.417, -3.08, 11.997], [-11.433, -7.543, 12.07], [-5.984, 1.425, 12.037], [-8.678, -3.578, 12.049], [-14.154, -3.628, 12.066], [-3.274, 0.846, 12.06], [-8.678, 0.793, 12.054], [-9.942, -1.439, 13.152], [-10.022, -5.886, 13.077], [-4.525, 3.124, 13.032], [-4.494, -1.434, 13.086], [-7.143, -0.899, 13.074], [-7.283, -5.233, 13.134], [-12.729, -5.274, 13.081], [-1.82, -0.79, 13.1], [-8.992, -4.54, 13.857], [-14.346, -4.512, 13.947], [-3.472, -0.05, 13.851], [-8.708, -0.117, 13.861], [-6.054, -2.21, 13.969], [-11.656, -2.127, 13.85], [-11.681, -6.633, 13.83], [-6.11, 2.348, 13.829], [-7.829, -3.048, 14.642], [-13.321, -2.96, 14.45], [-2.402, 1.477, 14.617], [-7.646, 1.41, 14.467], [-10.732, -3.772, 14.461], [-10.624, -8.172, 14.617], [-4.996, 0.932, 14.485], [-4.805, -3.663, 14.554], [-12.473, 3.812, 16.332], [-9.577, 0.247, 16.337], [-14.556, 2.067, 16.381], [-12.115, 1.168, 16.323], [-11.652, -1.561, 16.372], [-16.647, 0.281, 16.34], [-14.17, -0.657, 16.372], [-13.74, -3.269, 16.326], [-18.943, -1.594, 16.212], [-16.308, -2.462, 16.33], [-16.101, -5.103, 16.157], [-21.162, -3.322, 16.409], [-18.638, -4.212, 16.303], [-18.26, -6.861, 16.294], [-9.951, 2.958, 16.325], [-7.952, 0.58, 18.455], [-10.483, 1.475, 18.48], [-10.122, -1.21, 18.451], [-13.01, 2.36, 18.423], [-12.641, -0.33, 18.487], [-12.285, -3.025, 18.461], [-15.179, 0.556, 18.457], [-14.812, -2.124, 18.446], [-14.465, -4.817, 18.414], [-17.372, -1.235, 18.405], [-16.991, -3.929, 18.419], [-16.646, -6.557, 18.44], [-19.519, -2.993, 18.43], [-19.183, -5.692, 18.439], [-10.856, 4.129, 18.436], [-12.4, 3.826, 20.585], [-9.498, 0.252, 20.585], [-14.575, 2.039, 20.585], [-12.037, 1.146, 20.585], [-11.674, -1.534, 20.585], [-16.751, 0.252, 20.585], [-14.213, -0.641, 20.585], [-13.85, -3.321, 20.585], [-18.927, -1.534, 20.585], [-16.388, -2.428, 20.585], [-16.026, -5.108, 20.585], [-21.103, -3.321, 20.585], [-18.564, -4.215, 20.585], [-18.202, -6.895, 20.585], [-9.861, 2.933, 20.585], [-7.927, 0.55, 22.741], [-10.466, 1.444, 22.741], [-10.103, -1.237, 22.741], [-13.004, 2.337, 22.741], [-12.641, -0.343, 22.741], [-12.279, -3.023, 22.741], [-15.18, 0.55, 22.741], [-14.817, -2.13, 22.741], [-14.454, -4.81, 22.741], [-17.356, -1.237, 22.741], [-16.993, -3.917, 22.741], [-16.63, -6.597, 22.741], [-19.531, -3.023, 22.741], [-19.169, -5.704, 22.741], [-10.828, 4.124, 22.741]]}, "run_times": ["search of a film's placings with PET-MAD (156 atoms): 172 s on 16 vCPUs (AMD EPYC).", "r²SCAN+rVV10 relaxation of a slab, 5 runs (60 to 156 atoms): 40 to 758 s each on 16 vCPUs (AMD EPYC)."]}